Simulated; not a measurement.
{"formula": "BaZn2SnCl8", "space_group": "P-3", "property": "orbital make-up of the electronic states", "method": {"name": "r²SCAN+rVV10, with Löwdin's projections of the states", "program": "our DFT code", "known_error": "In our tests on 61 crystals, our DFT code and VASP agreed within 0.05 eV on a centre and 1 point on a share nine times in ten, but another choice of orbitals often changes a share by 10 to 60% of itself, and typically moves a centre by 0.1 eV, or by 0.3 for an early metal's d and 0.7 for a metal's p."}, "notes": ["Our DFT code projects the states on free atoms' orbitals, made orthogonal by Löwdin's method, and our own script averages over energy, so counts and shares are approximate.", "A shell's centre is the mean energy of the middle 80% of its filled states, over all its element's atoms, and its marks are the means around their 10% and 90% points. Its count includes its share of the bonds, so a formally empty shell has one too.", "In our tests against measurement (in arXiv:1505.05245 and arXiv:2007.11150), r²SCAN put the d states of Zn and Cd 1.6 to 3.2 eV too high.", "Energies are from the valence-band top, and states are counted down to −17 eV. A shell may have gaps between its marks, so its centre is a mean and needn't be a level. Weight in a distant band can pull a mark far out, and the centre too.", "The shares of the highest filled and the lowest empty state are means over any states that are degenerate with them. Those within 0.3 eV can differ, since a flatter band nearby can outweigh that state.", "The rest of the states lies in shells that aren't named, such as most elements' outer s, or in no orbital, as between the atoms. Most metals' empty p shells aren't projected on, so their neighbours' counts and shares take in part of that weight.", "The empty d shell of Ba is projected on for the shares, and not for the counts.", "The d shell of Ba is wide enough to take in part of the neighbours' states, so its weight in the filled states can be too high.", "These states are calculated without spin–orbit coupling, which would split Ba 5p and Sn 5p.", "The remaining notes are on the crystal's structure and ground state.", "The gap of a halide in r²SCAN+rVV10 is typically 25 to 35% too narrow, by our tests."], "values": {"filled_shells": {"Ba 5p": {"electrons_per_atom": 6.0, "centre_eV": -12.78, "lower_mark_eV": -12.8, "upper_mark_eV": -12.7}, "Zn 3d": {"electrons_per_atom": 10.0, "centre_eV": -6.1, "lower_mark_eV": -6.3, "upper_mark_eV": -4.6}, "Sn 5s": {"electrons_per_atom": 2.0, "centre_eV": -4.48, "lower_mark_eV": -7.7, "upper_mark_eV": -0.2}, "Sn 5p": {"electrons_per_atom": 1.3, "centre_eV": null, "lower_mark_eV": null, "upper_mark_eV": -2.3}, "Cl 3p": {"electrons_per_atom": 5.6, "centre_eV": -2.67, "lower_mark_eV": -4.9, "upper_mark_eV": -1.5}}, "shares_within_0.3_eV_of_the_valence_band_top_percent": {"Cl 3p": 65, "Sn 5s": 31, "Zn 3d": 1, "the rest": 2}, "shares_within_0.3_eV_of_the_conduction_band_bottom_percent": {"Sn 5p": 67, "Cl 3p": 14, "Ba 5d": 4, "the rest": 15}, "shares_of_the_highest_filled_state_percent": {"Cl 3p": 69, "Sn 5s": 27, "Zn 3d": 2, "the rest": 2}, "shares_of_the_lowest_empty_state_percent": {"Sn 5p": 65, "Cl 3p": 10, "Ba 5d": 8, "the rest": 17}}, "structure": {"cell": {"a": 6.244, "c": 9.534}, "sites": [["Ba", "1a", 0, 0, 0], ["Zn", "2d", "1/3", "2/3", 0.2346], ["Sn", "1b", 0, 0, 0.5], ["Cl", "2d", "1/3", "2/3", 0.9987], ["Cl", "6g", -0.014, 0.3181, 0.2957]], "relaxed_in": "r²SCAN+rVV10", "starting_structure": "a calculated one from the Alexandria database"}, "ground_state": {"method": "r²SCAN+rVV10", "program": "our DFT code", "energy_above_hull_meV_per_atom": 68, "magnetic_order": "none"}, "notes_on_the_results": {"notes": ["Part of Sn 5p lies far down, among the s bands, which pull its lower mark down to −15.2 eV, and can pull its centre too, which comes out at −5.53 eV, so neither is given as a value.", "The highest energy at which Ba 5p holds most of the states is −12.72 eV, and the next band begins 5.80 eV above that."]}, "run_times": {"this_property": ["Our DFT code, r²SCAN+rVV10 single point with density of states, 2 runs (12 atoms, 75 k-points, 600-point k-mesh for the density of states): 10 to 11 s each on 16 vCPUs (AMD EPYC).", "Of these, the runs added for the analysis of the shells (methods run: r²SCAN+rVV10) used 2.9 vCPU-minutes.", "Of these, the runs added for the analysis of the band edges (methods run: r²SCAN+rVV10) used 2.7 vCPU-minutes.", "A calculation may also rest on runs that weren't added for it."]}}